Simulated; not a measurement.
{"formula": "K2Cu2GeS4", "space_group": "P2/c", "property": "infrared spectrum", "method": {"name": "r²SCAN, from the harmonic vibrations at Γ and the Born charges", "program": "dft", "known_error": "In our tests of r²SCAN on 200 measured infrared and Raman lines of 41 crystals, half of the frequencies were within 1.6% and nine in ten within 7%, soft ones worst, but no intensity was compared with a measurement."}, "notes": ["By symmetry, the optical modes are 11Ag + 13Bg, seen in Raman spectra alone; and 13Au + 14Bu, seen in infrared spectra alone.", "Only a few kinds of bond are examined in naming a mode's motion, so it may also stretch others.", "The lines are at their harmonic, transverse frequencies. Stability away from Γ wasn't calculated. Intensities are areas, averaged over directions and for a mole of the formula as it's written. A relative one has the largest as 100, and is null where symmetry forbids the line. Brackets give the direction of the field that is absorbed. Only the main shares of the kinetic energy are given.", "The remaining notes are on the crystal's structure and ground state.", "r²SCAN puts Cu's and Ag's filled d levels too high, so such a compound's gap is typically 0.6 to 1.1 eV too narrow, and can close."], "values": {"infrared_active_lines": 27, "strongest_line_cm-1": 366, "its_intensity_km_per_mol": 447, "total_intensity_km_per_mol": 1817, "highest_polar_longitudinal_frequency_cm-1": 397, "lines": [{"frequency_cm-1": 49, "symmetry": "Au (∥ b)", "relative_intensity": 1, "raman_active": false, "kinetic_energy": "Cu 80%"}, {"frequency_cm-1": 52, "symmetry": "Bu (⊥ b)", "relative_intensity": 3, "raman_active": false, "kinetic_energy": "Cu 80%"}, {"frequency_cm-1": 53, "symmetry": "Bg", "relative_intensity": null, "raman_active": true, "kinetic_energy": "Cu 52%, S 22%"}, {"frequency_cm-1": 59, "symmetry": "Ag", "relative_intensity": null, "raman_active": true, "kinetic_energy": "Cu 74%, S 19%"}, {"frequency_cm-1": 70, "symmetry": "Au (∥ b)", "relative_intensity": 4, "raman_active": false, "kinetic_energy": "S 40%, Cu 40%", "motion": "stretches Cu–S"}, {"frequency_cm-1": 74, "symmetry": "Ag", "relative_intensity": null, "raman_active": true, "kinetic_energy": "Cu 78%"}, {"frequency_cm-1": 75, "symmetry": "Bu (⊥ b)", "relative_intensity": 5, "raman_active": false, "kinetic_energy": "K 85%"}, {"frequency_cm-1": 77, "symmetry": "Au (∥ b)", "relative_intensity": 2, "raman_active": false, "kinetic_energy": "K 60%, Cu 36%"}, {"frequency_cm-1": 79, "symmetry": "Bg", "relative_intensity": null, "raman_active": true, "kinetic_energy": "Cu 69%"}, {"frequency_cm-1": 82, "symmetry": "Bu (⊥ b)", "relative_intensity": 3, "raman_active": false, "kinetic_energy": "K 83%"}, {"frequency_cm-1": 87, "symmetry": "Bg", "relative_intensity": null, "raman_active": true, "kinetic_energy": "Cu 44%, K 32%"}, {"frequency_cm-1": 93, "symmetry": "Au (∥ b)", "relative_intensity": 4, "raman_active": false, "kinetic_energy": "K 45%, Cu 42%"}, {"frequency_cm-1": 94, "symmetry": "Ag", "relative_intensity": null, "raman_active": true, "kinetic_energy": "Cu 88%"}, {"frequency_cm-1": 94, "symmetry": "Bu (⊥ b)", "relative_intensity": 3, "raman_active": false, "kinetic_energy": "Cu 42%, K 35%"}, {"frequency_cm-1": 99, "symmetry": "Bg", "relative_intensity": null, "raman_active": true, "kinetic_energy": "K 54%, Cu 41%"}, {"frequency_cm-1": 103, "symmetry": "Au (∥ b)", "relative_intensity": 2, "raman_active": false, "kinetic_energy": "K 73%, Cu 17%"}, {"frequency_cm-1": 105, "symmetry": "Bu (⊥ b)", "relative_intensity": 10, "raman_active": false, "kinetic_energy": "K 75%, S 22%"}, {"frequency_cm-1": 107, "symmetry": "Bu (⊥ b)", "relative_intensity": 8, "raman_active": false, "kinetic_energy": "K 38%, Cu 30%, S 22%"}, {"frequency_cm-1": 108, "symmetry": "Bg", "relative_intensity": null, "raman_active": true, "kinetic_energy": "K 53%, Cu 38%"}, {"frequency_cm-1": 109, "symmetry": "Ag", "relative_intensity": null, "raman_active": true, "kinetic_energy": "K 70%, Cu 15%"}, {"frequency_cm-1": 118, "symmetry": "Bg", "relative_intensity": null, "raman_active": true, "kinetic_energy": "Ge 30%, S 28%, Cu 25%"}, {"frequency_cm-1": 122, "symmetry": "Au (∥ b)", "relative_intensity": 7, "raman_active": false, "kinetic_energy": "K 82%"}, {"frequency_cm-1": 126, "symmetry": "Bu (⊥ b)", "relative_intensity": 30, "raman_active": false, "kinetic_energy": "K 68%, S 21%"}, {"frequency_cm-1": 132, "symmetry": "Bu (⊥ b)", "relative_intensity": 21, "raman_active": false, "kinetic_energy": "S 50%, Cu 24%, K 20%"}, {"frequency_cm-1": 133, "symmetry": "Au (∥ b)", "relative_intensity": 0, "raman_active": false, "kinetic_energy": "K 88%"}, {"frequency_cm-1": 133, "symmetry": "Ag", "relative_intensity": null, "raman_active": true, "kinetic_energy": "Ge 41%, S 33%, K 16%"}, {"frequency_cm-1": 134, "symmetry": "Bg", "relative_intensity": null, "raman_active": true, "kinetic_energy": "Ge 46%, S 35%"}, {"frequency_cm-1": 151, "symmetry": "Bu (⊥ b)", "relative_intensity": 8, "raman_active": false, "kinetic_energy": "K 50%, S 41%"}, {"frequency_cm-1": 156, "symmetry": "Bg", "relative_intensity": null, "raman_active": true, "kinetic_energy": "S 89%", "motion": "stretches Cu–S"}, {"frequency_cm-1": 179, "symmetry": "Ag", "relative_intensity": null, "raman_active": true, "kinetic_energy": "S 82%"}, {"frequency_cm-1": 182, "symmetry": "Au (∥ b)", "relative_intensity": 17, "raman_active": false, "kinetic_energy": "S 61%, Ge 29%"}, {"frequency_cm-1": 188, "symmetry": "Bu (⊥ b)", "relative_intensity": 54, "raman_active": false, "kinetic_energy": "S 63%, Ge 34%"}, {"frequency_cm-1": 195, "symmetry": "Au (∥ b)", "relative_intensity": 0, "raman_active": false, "kinetic_energy": "S 88%", "motion": "stretches Cu–S"}, {"frequency_cm-1": 196, "symmetry": "Bg", "relative_intensity": null, "raman_active": true, "kinetic_energy": "S 85%", "motion": "stretches Cu–S"}, {"frequency_cm-1": 208, "symmetry": "Ag", "relative_intensity": null, "raman_active": true, "kinetic_energy": "S 95%", "motion": "stretches Cu–S"}, {"frequency_cm-1": 226, "symmetry": "Au (∥ b)", "relative_intensity": 9, "raman_active": false, "kinetic_energy": "S 70%, Cu 27%", "motion": "stretches Cu–S"}, {"frequency_cm-1": 236, "symmetry": "Bu (⊥ b)", "relative_intensity": 5, "raman_active": false, "kinetic_energy": "S 89%", "motion": "stretches Cu–S"}, {"frequency_cm-1": 256, "symmetry": "Bu (⊥ b)", "relative_intensity": 15, "raman_active": false, "kinetic_energy": "S 71%, Cu 19%", "motion": "stretches Cu–S"}, {"frequency_cm-1": 265, "symmetry": "Bg", "relative_intensity": null, "raman_active": true, "kinetic_energy": "S 98%", "motion": "stretches Cu–S"}, {"frequency_cm-1": 265, "symmetry": "Ag", "relative_intensity": null, "raman_active": true, "kinetic_energy": "S 76%, Cu 24%", "motion": "stretches Cu–S"}, {"frequency_cm-1": 268, "symmetry": "Au (∥ b)", "relative_intensity": 0, "raman_active": false, "kinetic_energy": "S 94%", "motion": "stretches Cu–S"}, {"frequency_cm-1": 285, "symmetry": "Ag", "relative_intensity": null, "raman_active": true, "kinetic_energy": "S 99%", "motion": "stretches Cu–S"}, {"frequency_cm-1": 288, "symmetry": "Bg", "relative_intensity": null, "raman_active": true, "kinetic_energy": "S 77%, Cu 17%", "motion": "stretches Cu–S"}, {"frequency_cm-1": 341, "symmetry": "Au (∥ b)", "relative_intensity": 0, "raman_active": false, "kinetic_energy": "S 100%", "motion": "stretches Ge–S"}, {"frequency_cm-1": 344, "symmetry": "Ag", "relative_intensity": null, "raman_active": true, "kinetic_energy": "S 100%", "motion": "stretches Ge–S"}, {"frequency_cm-1": 355, "symmetry": "Ag", "relative_intensity": null, "raman_active": true, "kinetic_energy": "S 71%, Ge 28%", "motion": "stretches Ge–S"}, {"frequency_cm-1": 364, "symmetry": "Au (∥ b)", "relative_intensity": 60, "raman_active": false, "kinetic_energy": "S 73%, Ge 26%", "motion": "stretches Ge–S"}, {"frequency_cm-1": 365, "symmetry": "Bg", "relative_intensity": null, "raman_active": true, "kinetic_energy": "S 65%, Ge 34%", "motion": "stretches Ge–S"}, {"frequency_cm-1": 366, "symmetry": "Bu (⊥ b)", "relative_intensity": 100, "raman_active": false, "kinetic_energy": "S 69%, Ge 31%", "motion": "stretches Ge–S"}, {"frequency_cm-1": 375, "symmetry": "Bu (⊥ b)", "relative_intensity": 34, "raman_active": false, "kinetic_energy": "S 63%, Ge 37%", "motion": "stretches Ge–S"}, {"frequency_cm-1": 394, "symmetry": "Bg", "relative_intensity": null, "raman_active": true, "kinetic_energy": "S 66%, Ge 34%", "motion": "stretches Ge–S"}]}, "structure": {"cell": {"a": 7.082, "b": 5.337, "c": 11.118, "beta": 112.91}, "sites": [["K", "2a", 0, 0, 0], ["K", "2e", 0, 0.4742, 0.25], ["Cu", "4g", 0.5009, 0.2474, 0.028], ["Ge", "2f", 0.5, 0.7472, 0.25], ["S", "4g", 0.2955, 0.0313, 0.821], ["S", "4g", 0.2967, 0.4749, 0.5775]], "relaxed_in": "r²SCAN", "starting_structure": "a calculated one from the Open Quantum Materials Database"}, "ground_state": {"method": "r²SCAN", "program": "dft", "energy_above_hull_meV_per_atom": 8, "magnetic_order": "none"}, "notes_on_the_results": {"notes": ["The Born charges, as means over directions and each element's atoms, are 1.33 for K, 0.66 for Cu, 2.69 for Ge and −1.67 for S. A line's dipole needn't follow from the mean Born charges, since their principal values run from 1.07 to 1.68 for K, from 0.35 to 1.02 for Cu, from 1.56 to 4.11 for Ge and from −2.44 to −0.98 for S."]}, "run_times": {"this_property": ["r²SCAN DFPT Γ-point phonons, permittivity and Born charges with their ground state (18 atoms, 36 k-points, further k-points of its own for the field's response): 84 s on 16 vCPUs (AMD EPYC)."]}}